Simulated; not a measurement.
{"formula": "Tl3LaTb2Se6", "space_group": "C2/m", "property": "effective masses", "method": {"name": "r²SCAN+rVV10 without spin–orbit coupling or phonons, as the bare bands' conductivity masses, averaged over each edge's carriers at 300 K", "program": "Our DFT code and BoltzTraP2 26.3.1", "known_error": "We have no test with 4f electrons in the core, and in our tests against HSE06 with spin–orbit coupling, r²SCAN's mean masses were 8% off for the electrons of 12 semiconductors and 13% off for the holes of nine, which were mostly too light."}, "notes": ["A carrier's mass is the harmonic mean over directions.", "The distance to the next band is the least at one k-point, among the states within 0.1 eV of the edge.", "Spin–orbit coupling on its heavy atoms can change the masses markedly.", "Real 4f levels, which are left out, can lie within the gap, and then take the place of a band edge.", "Coordinates of k are in the reciprocal axes of the conventional cell.", "The remaining notes are on the crystal's structure and ground state.", "Tb is calculated as trivalent, with its 4f electrons held in the core, so their moment and levels are left out. Its PAW file is pslibrary's, regenerated with an added f projector that was set by agreement with VASP.", "The gap in r²SCAN+rVV10 is typically 20 to 30% too narrow, by our tests.", "The ground state's values with spin–orbit coupling are our DFT code's without it, plus the changes that VASP finds in r²SCAN, since our DFT code can't add it with our PAW files that hold 4f electrons in the core."], "structure": {"cell": {"a": 7.325, "b": 12.679, "c": 8.04, "beta": 107.65}, "sites": [["Tl", "2a", 0, 0, 0], ["Tl", "4g", 0, 0.3358, 0], ["La", "2d", 0, 0.5, 0.5], ["Tb", "4h", 0, 0.1668, 0.5], ["Se", "4i", 0.2239, 0, 0.7073], ["Se", "8j", 0.2428, 0.3273, 0.7105]], "relaxed_in": "r²SCAN+rVV10", "starting_structure": "a calculated one from the Alexandria database"}, "values": {"electron_mass_mₑ": 0.91, "electron_masses_by_direction_mₑ": {"along a": 0.57, "along b": 0.85, "normal to the ab plane": 2.9}, "electron_density_of_states_mass_mₑ": 3.1, "effective_density_of_conduction_states_at_300_K_per_cm3": 1.4e+20, "conduction_bottom_at": "zone-boundary point k = (0.5, 0.5, −0.5)", "distance_to_the_next_conduction_band_eV": 0.01, "hole_mass_mₑ": 0.31, "hole_masses_by_direction_mₑ": {"normal to the ab plane": 0.19, "along b": 0.45, "along a": 0.45}, "hole_density_of_states_mass_mₑ": 0.32, "effective_density_of_valence_states_at_300_K_per_cm3": 4.6e+18, "valence_top_at": "zone-boundary point k = (0, 0, 0.5)", "distance_to_the_next_valence_band_eV": 1.01}, "ground_state": {"method": "r²SCAN+rVV10", "program": "our DFT code", "energy_above_hull_meV_per_atom": 4, "magnetic_order_without_4f_moments": "none"}, "run_times": {"this_property": ["Our DFT code, r²SCAN+rVV10 single point with band energies, 6 runs (12 atoms, 24 k-points): from 16 s (bands at 55 k-points) to 58 s (bands at 257 k-points) on 16 vCPUs (Intel Xeon), summing to 3.8 min.", "BoltzTraP2, band interpolation and Boltzmann transport (12 atoms, 5 bands, 725 irreducible k-points): 25 s on 4 vCPUs (Intel Xeon).", "Together these used 62 vCPU-minutes."]}}